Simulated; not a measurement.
{"material": "amorphous SiO₂/largely crystalline HfO₂ with an oxide layer of 75% Be and 25% Ti", "family": "dipole layers between amorphous silica and largely crystalline hafnia", "design": {"dopant": "Ti", "codopant": "Be", "share": 75}, "added_cations_1e14_per_cm2": {"Be": 5.44, "Ti": 1.81}, "method": "Learned potentials made this structure. NEP89 quenched the two films, and PET-MAD relaxed them, and then, with every mass set to 25 u, melted the middle of the stack at 5000 K, held it at 3200 K for 4.5 ps, cooled it to 1400 K in 9 ps and then to 100 K, and relaxed it. r²SCAN at 500 eV (PAW, Γ point, dipole correction) then relaxed it for up to 12 steps, towards 0.12 eV/Å. Atoms tagged 0 stayed where the potentials put them, and those tagged 2 moved as one body. The undoped stacks' and crystalline oxides' values were calculated beforehand in the DFT code, with the same PAW files. A threshold shift is the vacuum step of a blank, which is the same stack with a layer of HfO₂, less this stack's.", "check_against_measurements": "This method missed its check: for six elements, differences between mean shifts were 0.32 V off, where 0.25 was allowed and predicting no change gives 0.44. That supports a large change's direction, and not its size. The other quantities are unchecked. No measured shift was compared for Be. Measured with Ti alone, in other stacks: about +0.25 V for 1 nm of its oxide (Maeng et al., Applied Physics Letters 96, 082905, 2010).", "limits": "There is no silicon channel, gate metal or fixed charge, and the layer was put at the interface by hand. The potentials have no explicit long-range electrostatics. PET-MAD's energies favour large dipoles more than r²SCAN's do, so it probably exaggerates differences between layers. The slab's free faces can set its gap. The melt's height is fixed by an assumed volume for each oxide, which the added thickness mostly repeats.", "note": "This is one small glass. Its step scatters from glass to glass by 0.6 to 1.2 V, depending on the layer, so only the mean of many is a prediction. A state's shares are as the DFT code divides it among the atoms, and another division would give other shares.", "zero_of_the_shifts": "The blank only adds HfO₂ to HfO₂, which should shift nothing, yet its vacuum step lies 0.26 ± 0.05 V from that of the stack with no layer, for an unknown cause. So the zero of these shifts is unsure by about that much, and those from the blank were mostly more negative than the measured ones.", "threshold_shift_of_all_cells_V": {"mean": 0.125, "standard_error": 0.074, "cells": 128, "mean_from_the_stack_with_no_layer": 0.389}, "r2SCAN": {"vacuum_step_hafnia_less_silica_eV": -2.514, "slab_gap_eV": 3.124, "highest_filled_state_shares": {"Si": 0.04, "O": 0.96, "Hf": 0.0, "Be": 0.0, "Ti": 0.0}, "lowest_empty_state_shares": {"Si": 0.01, "O": 0.19, "Hf": 0.03, "Be": 0.0, "Ti": 0.77}, "threshold_shift_V": 0.719, "largest_force_left_eV_per_angstrom": 0.156, "dopants": {"Be": {"effective_coordination_number": 3.06, "oxygen_bond_angstrom": 1.558, "share_of_its_oxygens_on_Si": 0.5, "share_of_its_oxygens_on_Hf": 0.5}, "Ti": {"effective_coordination_number": 4.23, "oxygen_bond_angstrom": 1.865, "share_of_its_oxygens_on_Si": 0.5, "share_of_its_oxygens_on_Hf": 0.62}}, "Si_O_Si_bridges": 41, "oxygens_on_one_Si": 13, "O_O_bonds": 0}, "structure_from_the_learned_potentials": {"cell_angstrom": [10.5, 10.5, 28.0], "elements": "Si O O Si O O Si O O O O O O O O O O O Si Si O Si O O O O Si Si O O Si O O Si Si O Si O Si Si O O O O Si Si O O O O O O O Si Si O O O Si Si Si O O Si O O O Si O O O Si O O O O Hf O O O O Hf O O O O Hf O O O O O O Hf O Hf O O Hf O O O O Hf Hf Hf Hf Hf O Hf Hf Hf Hf O Hf Hf Hf O Hf O O O O Hf O Hf O O O O O O O O O O Hf O O Hf O Hf O O O Be Be O Ti O Be Be O O O Be Be Ti O O O O", "tags": "001001101000110110010000100110111011001001111000011011011100100101110101111211211112112222121222212212221121211121221122111221112212122211222112111111111111111111", "positions_angstrom": [[9.808, 4.388, 6.083], [6.827, 3.411, 7.876], [9.562, 6.687, 12.187], [0.954, 9.727, 6.53], [6.502, 7.398, 5.534], [5.212, 5.799, 9.411], [3.006, 4.504, 9.303], [2.878, 5.903, 8.438], [8.735, 7.549, 9.845], [0.759, 0.532, 5.544], [5.803, 4.938, 6.086], [9.678, 7.114, 7.538], [3.358, 3.074, 13.224], [4.482, 1.513, 11.316], [9.866, 4.404, 7.697], [3.385, 8.274, 9.635], [9.682, 1.522, 11.969], [4.779, 7.23, 7.371], [6.358, 0.833, 6.518], [8.624, 0.563, 11.153], [8.28, 4.0, 5.688], [10.03, 7.358, 5.975], [0.396, 3.266, 5.59], [7.738, 0.859, 7.417], [6.157, 3.506, 10.482], [0.888, 8.255, 5.849], [6.811, 3.658, 6.28], [10.076, 7.039, 10.69], [2.671, 9.99, 11.418], [4.859, 0.7, 7.234], [0.118, 4.307, 9.113], [3.081, 7.57, 12.163], [4.293, 1.213, 14.341], [3.263, 0.778, 7.668], [5.746, 4.219, 9.073], [2.959, 4.554, 10.959], [3.914, 7.117, 8.714], [10.159, 9.804, 7.552], [4.444, 0.036, 15.401], [6.037, 6.415, 6.729], [4.265, 3.652, 8.695], [0.856, 3.685, 12.436], [3.933, 7.282, 14.723], [1.628, 3.798, 8.853], [2.413, 4.236, 12.496], [0.844, 1.93, 6.395], [7.196, 6.24, 7.888], [6.655, 10.052, 5.537], [10.175, 5.834, 5.408], [1.733, 1.803, 11.082], [0.089, 5.715, 9.905], [2.39, 1.992, 6.958], [0.866, 8.074, 10.697], [3.056, 0.927, 10.794], [7.415, 8.677, 5.931], [8.549, 9.662, 11.957], [10.034, 3.2, 10.146], [3.222, 0.827, 9.229], [9.21, 0.554, 8.064], [8.287, 7.394, 8.306], [0.319, 2.541, 11.409], [6.299, 2.237, 5.673], [8.869, 8.301, 5.287], [2.441, 8.429, 11.025], [10.222, 1.77, 7.594], [6.224, 2.557, 13.009], [7.129, 1.158, 11.028], [5.97, 2.198, 11.431], [7.6, 8.695, 7.574], [9.149, 0.354, 9.648], [2.43, 9.941, 7.198], [7.789, 9.498, 13.404], [9.639, 5.499, 19.049], [7.017, 6.198, 14.027], [6.329, 7.825, 18.85], [6.181, 9.013, 22.702], [5.792, 4.056, 16.974], [0.715, 0.738, 16.633], [2.683, 9.016, 22.704], [9.399, 2.486, 17.829], [9.353, 7.681, 17.822], [10.065, 9.391, 17.058], [7.747, 4.852, 17.033], [4.428, 6.611, 20.699], [0.946, 3.407, 15.954], [9.604, 5.6, 15.029], [4.426, 2.613, 22.276], [9.679, 6.574, 22.661], [0.93, 9.335, 20.89], [2.68, 3.761, 22.713], [6.673, 7.428, 16.412], [6.177, 1.32, 22.646], [1.506, 6.198, 16.776], [2.68, 10.45, 21.17], [0.922, 1.365, 20.691], [6.182, 10.451, 21.174], [4.426, 1.36, 20.69], [5.387, 3.481, 15.244], [9.681, 10.455, 21.176], [9.681, 9.018, 22.708], [2.626, 5.738, 19.022], [4.431, 9.333, 20.885], [7.93, 1.364, 20.694], [4.431, 7.867, 22.28], [0.849, 1.552, 18.561], [7.99, 1.256, 18.507], [0.927, 2.613, 22.281], [2.431, 4.359, 17.167], [6.174, 3.762, 22.703], [0.707, 6.736, 18.597], [7.827, 6.403, 18.375], [9.331, 3.912, 16.076], [7.932, 7.867, 22.281], [4.279, 5.485, 17.002], [6.178, 5.201, 21.18], [2.678, 5.202, 21.186], [4.564, 6.663, 18.623], [2.671, 0.63, 18.959], [0.93, 7.869, 22.286], [9.678, 1.322, 22.651], [6.091, 5.29, 19.002], [1.253, 8.56, 17.976], [6.15, 0.088, 19.066], [9.68, 5.204, 21.187], [7.933, 6.613, 20.698], [2.542, 7.93, 16.168], [9.816, 0.109, 18.989], [6.419, 2.486, 18.162], [7.93, 4.087, 20.893], [7.934, 9.336, 20.888], [0.776, 8.925, 15.481], [2.68, 6.574, 22.657], [7.58, 0.452, 14.015], [2.676, 1.32, 22.641], [0.929, 4.088, 20.898], [6.183, 6.571, 22.651], [6.171, 9.198, 17.344], [6.428, 8.598, 13.196], [4.425, 4.084, 20.888], [7.928, 2.615, 22.28], [9.677, 3.764, 22.713], [4.525, 1.447, 18.603], [4.042, 8.256, 17.512], [0.926, 6.616, 20.703], [4.871, 0.463, 16.912], [2.894, 1.752, 13.851], [7.458, 1.96, 13.98], [2.988, 9.843, 15.499], [8.787, 6.67, 13.862], [3.955, 3.058, 17.608], [4.932, 2.782, 13.956], [3.182, 6.752, 13.388], [8.015, 10.175, 17.164], [1.576, 1.187, 14.372], [2.483, 5.445, 13.519], [0.97, 1.928, 15.552], [1.517, 10.346, 15.231], [5.899, 7.532, 14.613], [8.703, 8.477, 14.358], [5.563, 9.38, 15.344], [8.388, 2.806, 14.9], [1.502, 3.366, 18.539]]}, "structure_after_r2SCAN": {"cell_angstrom": [10.5, 10.5, 28.0], "elements": "Si O O Si O O Si O O O O O O O O O O O Si Si O Si O O O O Si Si O O Si O O Si Si O Si O Si Si O O O O Si Si O O O O O O O Si Si O O O Si Si Si O O Si O O O Si O O O Si O O O O Hf O O O O Hf O O O O Hf O O O O O O Hf O Hf O O Hf O O O O Hf Hf Hf Hf Hf O Hf Hf Hf Hf O Hf Hf Hf O Hf O O O O Hf O Hf O O O O O O O O O O Hf O O Hf O Hf O O O Be Be O Ti O Be Be O O O Be Be Ti O O O O", "tags": "001001101000110110010000100110111011001001111000011011011100100101110101111211211112112222121222212212221121211121221122111221112212122211222112111111111111111111", "positions_angstrom": [[9.808, 4.388, 6.083], [6.827, 3.411, 7.876], [9.5, 6.813, 12.203], [0.954, 9.727, 6.53], [6.502, 7.398, 5.534], [5.207, 5.818, 9.4], [2.994, 4.507, 9.28], [2.878, 5.903, 8.438], [8.73, 7.574, 9.845], [0.759, 0.532, 5.544], [5.803, 4.938, 6.086], [9.678, 7.114, 7.538], [3.245, 3.285, 13.184], [4.43, 1.572, 11.278], [9.866, 4.404, 7.697], [3.341, 8.331, 9.53], [9.632, 1.582, 11.964], [4.779, 7.23, 7.371], [6.358, 0.833, 6.518], [8.598, 0.602, 11.151], [8.28, 4.0, 5.688], [10.03, 7.358, 5.975], [0.396, 3.266, 5.59], [7.738, 0.859, 7.417], [6.176, 3.533, 10.444], [0.888, 8.255, 5.849], [6.811, 3.658, 6.28], [10.058, 7.063, 10.691], [2.641, 10.008, 11.395], [4.859, 0.7, 7.234], [0.104, 4.32, 9.109], [3.207, 7.576, 11.986], [4.103, 1.344, 14.143], [3.263, 0.778, 7.668], [5.743, 4.239, 9.042], [2.922, 4.635, 10.924], [3.914, 7.117, 8.714], [10.159, 9.804, 7.552], [4.188, 0.148, 15.176], [6.037, 6.415, 6.729], [4.265, 3.652, 8.695], [0.762, 3.772, 12.356], [3.774, 7.386, 14.568], [1.612, 3.799, 8.86], [2.285, 4.391, 12.421], [0.844, 1.93, 6.395], [7.196, 6.24, 7.888], [6.655, 10.052, 5.537], [10.175, 5.834, 5.408], [1.696, 1.829, 11.114], [0.051, 5.708, 9.949], [2.39, 1.992, 6.958], [0.862, 8.076, 10.702], [3.01, 0.953, 10.782], [7.415, 8.677, 5.931], [8.572, 9.749, 12.046], [9.996, 3.187, 10.096], [3.168, 0.848, 9.224], [9.21, 0.554, 8.064], [8.287, 7.394, 8.306], [0.271, 2.576, 11.38], [6.299, 2.237, 5.673], [8.869, 8.301, 5.287], [2.447, 8.458, 10.939], [10.222, 1.77, 7.594], [6.121, 2.652, 12.932], [7.082, 1.154, 11.035], [5.926, 2.232, 11.369], [7.6, 8.695, 7.574], [9.128, 0.348, 9.657], [2.43, 9.941, 7.198], [7.705, 9.667, 13.429], [9.272, 5.742, 18.8], [6.85, 6.307, 13.951], [5.928, 8.02, 18.661], [5.769, 9.246, 22.476], [5.447, 4.226, 16.842], [0.196, 0.819, 16.328], [2.271, 9.248, 22.478], [9.009, 2.676, 17.621], [8.973, 7.903, 17.539], [9.6, 9.447, 16.36], [7.396, 5.018, 16.856], [4.016, 6.843, 20.473], [0.622, 3.511, 15.798], [9.386, 5.84, 14.988], [4.014, 2.845, 22.05], [9.267, 6.807, 22.434], [0.518, 9.567, 20.664], [2.268, 3.993, 22.487], [6.366, 7.559, 16.282], [5.765, 1.552, 22.42], [1.144, 6.345, 16.579], [2.268, 10.682, 20.944], [0.51, 1.597, 20.465], [5.77, 10.683, 20.948], [4.014, 1.592, 20.464], [5.262, 3.578, 15.109], [9.269, 10.687, 20.95], [9.269, 9.25, 22.482], [2.22, 5.928, 18.816], [4.019, 9.565, 20.658], [7.518, 1.596, 20.468], [4.019, 8.099, 22.054], [0.436, 1.623, 18.308], [7.621, 1.414, 18.29], [0.515, 2.845, 22.054], [2.036, 4.496, 17.042], [5.762, 3.994, 22.477], [0.308, 7.018, 18.335], [7.457, 6.622, 18.137], [9.043, 4.082, 15.992], [7.52, 8.099, 22.055], [3.898, 5.622, 16.822], [5.766, 5.433, 20.953], [2.266, 5.434, 20.96], [4.166, 6.845, 18.403], [2.27, 0.753, 18.731], [0.518, 8.101, 22.059], [9.266, 1.554, 22.425], [5.711, 5.501, 18.789], [0.83, 8.762, 17.481], [5.753, 0.266, 18.848], [9.268, 5.437, 20.961], [7.521, 6.845, 20.472], [2.195, 8.05, 15.892], [9.363, 0.378, 18.86], [6.006, 2.661, 18.03], [7.518, 4.319, 20.667], [7.522, 9.568, 20.662], [0.58, 9.038, 14.967], [2.268, 6.806, 22.431], [7.475, 0.615, 14.016], [2.264, 1.552, 22.415], [0.517, 4.32, 20.672], [5.771, 6.803, 22.425], [5.807, 9.385, 17.187], [6.455, 8.682, 13.126], [4.013, 4.316, 20.662], [7.516, 2.847, 22.054], [9.265, 3.996, 22.487], [4.12, 1.608, 18.37], [3.658, 8.415, 17.28], [0.514, 6.848, 20.477], [4.504, 0.585, 16.707], [2.716, 1.959, 13.731], [7.313, 2.121, 13.89], [2.745, 9.944, 15.199], [8.592, 6.838, 13.804], [3.564, 3.174, 17.321], [4.797, 2.902, 13.827], [3.092, 6.839, 13.25], [7.623, 10.357, 16.935], [1.384, 1.382, 14.195], [2.232, 5.641, 13.393], [0.594, 2.038, 15.322], [1.32, 10.443, 14.824], [5.699, 7.643, 14.499], [8.553, 8.719, 14.572], [5.326, 9.52, 15.137], [8.269, 3.002, 14.707], [1.126, 3.443, 18.377]]}, "run_times": ["melt and quench of 2 cells with the learned potential PET-MAD, 64 runs (162 atoms): 3,351 to 7,059 s each on 4 vCPUs (AMD EPYC).", "r²SCAN relaxation, 128 runs (162 atoms): 124 to 1,234 s each on 16 vCPUs (AMD EPYC, Intel Xeon).", "HSE06 single point, 4 runs (162 atoms): 381 to 1,154 s each on 16 vCPUs (AMD EPYC, Intel Xeon)."]}